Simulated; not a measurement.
{"what": "the O 1s and Al 2p XPS lines at a defect", "defect": "a vacancy of O", "passivant": "H", "place": "5.2 Å into the amorphous Al₂O₃ from interface 1, amorphous In₃GaZn₂O₈ under amorphous Al₂O₃", "stack": "amorphous Al₂O₃ on amorphous In₃GaZn₂O₈", "series": ["XPS lines: the passivants of one O vacancy (at O79, a vacancy of O) in a stack of amorphous Al₂O₃ on amorphous In₃GaZn₂O₈, by the passivant"], "model": "The clean cell has 270 atoms and is 11.0 × 11.0 Å in the plane. It repeats 15 Å of amorphous In₃GaZn₂O₈ and 12 Å of amorphous Al₂O₃, with no vacuum. The periodic stack has 15 Å of amorphous In₃GaZn₂O₈ and 12 Å of amorphous Al₂O₃, with two abrupt interfaces and no hydrogen. Both glasses were melted and quenched together, with walls to keep their cations from mixing, on the learned potential NEP89, and then annealed on the learned potential PET-MAD, while a restraint kept the layers from polarising along the normal. This one was chosen from 8 that r²SCAN relaxed, by their energies, gaps, built-in fields and odd coordinations. It was quenched as InGaZnO₄, and In then replaced half of the Ga, evenly in depth and on the sites with more neighbours. r²SCAN aged it by keeping whichever of 882 local disturbances lowered it, and relaxed its atoms and its period at a fixed area. The glass rearranged on that replacement, with atoms moving by up to 2.1 Å, so a site may have other neighbours than in the InGaZnO₄ stack. It is one model of many possible local structures.", "method": "XPS binding energies by ΔSCF in VASP 6.6.1, with plane waves to 420 eV and PAW potentials, in the screened hybrid HSE06, the meta-GGA r²SCAN and the GGA PBEsol, each self-consistent. A binding energy is the total energy with one core electron taken from one atom, less the ground state's, with the atoms held. The valence electrons relax about the hole. The hole is spherical and has no spin, and the other core electrons are frozen, so there are no multiplets, spin–orbit splittings, satellites or widths. The structures were relaxed beforehand in our DFT code's HSE06. The runs have the one k-point (¼, ¼, ¼). The electron leaves the cell, and the hole's periodic images are removed by this study's own solution of Komsa and Pasquarello's model, with the layers' calculated optical permittivities. That leaves a lone hole at its nearest interface, with the thick layer on each side going on for ever, and with any layer of under 8.5 Å between them as it is. No layer has free carriers. The defect has the lowest form that a search found near its site, from starts that were built by rule or proposed by learned potentials. It's named as it was built, and its bonds show what it became. Only a few of the added and near atoms have a hole. Most near ones were picked for a bond to an added atom or for the largest change of their potential in our DFT code, so they aren't typical. Each charge has the spin that a search for lower electronic states found in our DFT code, and keeps it with the hole. Of the charges that stayed at the defect, those given are up to three that HSE06 has lowest as the Fermi level crosses the upper half of the gap of amorphous In₃GaZn₂O₈, with the one at its top, and the neutral one of a bare O vacancy. None under −4 was tried, and those over +4 only for some impurities and added protons. The defect's own images are removed by that model too, with static permittivities, and its cell is lined up with the clean stack at the far atoms. The PAW files are Al_GW, Ga_d, H, In_d, O and Zn. VASP's warning from BRMIX comes once, as a charged cell's run starts from neutral atoms' densities, and is harmless there. Where mixing didn't settle, a run went on by direct minimisation, and any error from FEXCP is that first try's.", "known_errors": "Against measurements, this study's HSE06 values (r²SCAN's at metals) were off on average by 0.32 eV (28.4%) in 55 shifts of atoms at interfaces or defects (with the right sign in 50 of the 51 of 0.3 eV or more), 0.33 eV (12.1%) in 16 shifts between layers (with the right sign in 16 of the 16 of 0.3 eV or more) and 0.42 eV (42% of a typical shift of 1 eV) in 38 lines counted from another element's or from a metal's Fermi level. Our marks are 25% with nine right signs in ten for each of the first two groups, and 0.5 eV for the third. By those, the first misses. Without GeO₂'s values, whose miss led us to change Ge's PAW file, the first group was 0.29 eV (26.6%) off, and the first misses. 49 more measured values have no calculated one. A measured peak's assignment to a bonding is itself often inferred, and some were measured on another shell, as Ga's and Ge's 3d. Of the shifts in the first two groups, O's 12 were 0.50 eV (32.1%) off. As a test of the frozen core, HSE06's shifts between gas molecules were set against all-electron ΔSCF in PySCF: O 1s was, on average over 15 shifts, 0.02 eV (1%) off; Al 2p was, on average over 2 shifts, 0.15 eV (12%) off. In r²SCAN, a cell of twice the area moved six shifts in three clean stacks by up to 0.04 eV (4% of a shift of 1 eV), and a 4 × 4 mesh of k-points by up to 0.01. A shift between two layers includes this model's interface dipole. Its error can only be judged from the band offsets, which have the functional's own error too. Over this study's defects the size checks average 0.02, 0.03 and 0.07 eV at charges 0, ±1 and ±2 (about 9, 3 and 6% of the initial-state changes), though far-reaching forms have none. At ±3 and ±4, where few have one, the correction for the defect's images averages 0.4 eV (25%). No higher charge has one, so those are the least sure. ", "notes": ["With the defect in charge +3, the passivant has left the vacancy's neighbours, and bonds only to O205; the vacancy has moved or spread from the site that is named; O196 lies 1.9 Å from its own site in the clean stack; H271 lies 2.1 Å from the site of O79, on which it was put; O196 has moved onto the site of O79; 21 bonds beyond the defect's own atoms have formed or broken, so the changes include a rearrangement of the stack."], "conventions": "A shift is positive where the binding energy is higher, and counts from a layer's mean line in the clean stack: O 1s from that of the amorphous In₃GaZn₂O₈ and O 1s and Al 2p from that of the amorphous Al₂O₃. A mean line is that of the layer's regular inner atoms, with their mean initial state and the mean screening of up to three of them. A shift's initial-state part is that of the core's Kohn–Sham level in the ground state, and its final-state part is the rest, which comes from how the hole is screened. Where both layers have an element, each atom's shift counts from the layer in which it lies. No shift between the two layers is given, since this model's interface dipole is probably far from a real stack's. Each binding energy is calculated as a difference from the same line in a gas, and put on an absolute scale by the measured O 1s at 539.9 eV in H₂O (as given in Huang, J. Chem. Theory Comput., 20, 7990, 2024) and Al 2p at 79.33 eV in Al(C₅H₇O₂)₃ (as given in Schaaf, Lawrence Berkeley Laboratory preprint LBL-4176, 1975, on an old scale that is probably about 0.2 eV low). A shift uses no measured value. The valence edge of amorphous In₃GaZn₂O₈ is its bulk's, at the layer's middle in the clean stack, in each functional's own bands, and a crystal's includes spin–orbit coupling. Its distance from this cell's last filled level is our DFT code's, with r²SCAN's for PBEsol. A measurement from the Fermi level is higher by that level's height over the edge. An IAO charge is an atom's charge in our DFT code's intrinsic atomic orbitals, in HSE06, without the hole. Atoms keep their numbers in the clean stack. A depth counts from the plane that divides two layers, which an interface's own atoms can lie on either side of. Interface 1 is amorphous In₃GaZn₂O₈ under amorphous Al₂O₃. Interface 2 is amorphous In₃GaZn₂O₈ over amorphous Al₂O₃. Added atoms follow the last. A change is an atom's binding energy with the defect, less its own in the clean stack. Places in Å count from the defect's centre, with z across the layers. In the model of the images the defect is three Gaussian charges of either sign, at that centre and 4 Å above and below it, which add up to its own and are fitted to the far atoms' levels.", "mean_lines_of_the_clean_stack": [{"line": "O 1s", "layer": "amorphous In₃GaZn₂O₈", "inner_atoms": 47, "of_which_a_hole_counts_in_the_mean": 3, "shift_eV": "the zero", "O 1s binding energy from the valence edge of amorphous In₃GaZn₂O₈, eV": {"HSE06": 527.79, "r²SCAN": 528.61, "PBEsol": 528.94}, "standard_deviation_of_their_initial_state_shifts_in_PBEsol_eV": 0.36, "slope_of_the_layer's_initial_state_shifts_along_z_in_PBEsol_eV_per_nm": 0.07, "part of the line that is screening by the other layers, in the continuum model, eV": 0.03}, {"line": "Al 2p", "layer": "amorphous Al₂O₃", "inner_atoms": 25, "of_which_a_hole_counts_in_the_mean": 3, "shift_eV": "the zero", "Al 2p binding energy on a scale that puts the mean O 1s line of the amorphous Al₂O₃ at 531 eV, eV": {"HSE06": 74.49, "r²SCAN": 74.42, "PBEsol": 74.34}, "standard_deviation_of_their_initial_state_shifts_in_PBEsol_eV": 0.36, "slope_of_the_layer's_initial_state_shifts_along_z_in_PBEsol_eV_per_nm": 0.36, "part of the line that is screening by the other layers, in the continuum model, eV": -0.06}, {"line": "O 1s", "layer": "amorphous Al₂O₃", "inner_atoms": 37, "of_which_a_hole_counts_in_the_mean": 3, "shift_eV": "the zero", "standard_deviation_of_their_initial_state_shifts_in_PBEsol_eV": 0.4, "slope_of_the_layer's_initial_state_shifts_along_z_in_PBEsol_eV_per_nm": 0.36, "part of the line that is screening by the other layers, in the continuum model, eV": -0.06}], "the_same_atoms_in_the_clean_stack": [{"atom": "O205", "place": "3.2 Å into the amorphous Al₂O₃ from interface 1", "bonds_angstrom": {"Al183": 1.738, "Al154": 1.775, "Al171": 1.919}, "bond_angles_degrees": [97, 118, 140], "iao_charge": -0.91, "O 1s shift, eV": {"HSE06": -0.29, "r²SCAN": -0.28, "PBEsol": -0.3}, "parts_of_PBEsol's_shift_eV": {"initial_state": -0.36, "final_state": 0.06}}, {"atom": "Al174", "place": "5.1 Å into the amorphous Al₂O₃ from interface 1", "bonds_angstrom": {"O196": 1.745, "O217": 1.791, "O270": 1.829, "O98": 1.867, "O79": 2.085}, "iao_charge": 1.34, "Al 2p shift, eV": {"HSE06": -0.2, "r²SCAN": -0.18, "PBEsol": -0.18}, "parts_of_PBEsol's_shift_eV": {"initial_state": -0.24, "final_state": 0.06}}, {"atom": "O196", "place": "5.4 Å into the amorphous Al₂O₃ from interface 1", "bonds_angstrom": {"Al174": 1.745, "Al156": 1.843, "Al189": 1.854}, "bond_angles_degrees": [94, 105, 155], "iao_charge": -0.91, "O 1s shift, eV": {"HSE06": -0.73, "r²SCAN": -0.71, "PBEsol": -0.69}, "parts_of_PBEsol's_shift_eV": {"initial_state": -0.75, "final_state": 0.06}}], "with_the_defect": [{"charge": "+3", "net_spin_moment_mu_B": 0, "Fermi levels at which our DFT code's HSE06 has it lowest of the charges that stayed at the defect, in eV over the valence edge of amorphous In₃GaZn₂O₈ where that layer comes nearest, in a gap of 2.26 eV": [0.0, 2.26], "place": "4.7 Å into the amorphous Al₂O₃ from interface 1", "new_bonds_angstrom": {"Ga11–O264": 2.03, "In25–O264": 2.16, "Zn44–O104": 2.14, "O73–Al151": 1.95, "O84–Al182": 1.97, "O105–Al153": 1.94, "O134–Al171": 1.77, "Al149–O246": 2.06, "Al154–O196": 1.86, "Al178–O199": 1.79, "Al183–O229": 1.74, "O205–H271": 0.97}, "broken_bonds_angstrom": {"In25–O229": 2.52, "In40–O105": 3.46, "O134–Al179": 3.18, "Al151–O233": 2.61, "Al171–O205": 3.34, "Al171–O228": 2.91, "Al172–O229": 2.78, "Al178–O264": 3.02, "Al183–O199": 3.02, "Al189–O196": 3.82}, "atoms_with_a_hole": [{"atom": "O205", "which": "bonded to the added H", "place": "3.8 Å into the amorphous Al₂O₃ from interface 1", "bonds_angstrom": {"H271": 0.969, "Al183": 1.794, "Al154": 1.851}, "bond_angles_degrees": [112, 115, 131], "iao_charge": -0.77, "O 1s shift, eV": {"HSE06": 2.65, "r²SCAN": 2.62, "PBEsol": 2.44}, "parts_of_PBEsol's_shift_eV": {"initial_state": 1.97, "final_state": 0.47}, "change_eV": {"HSE06": 2.93, "r²SCAN": 2.9, "PBEsol": 2.74}, "parts_of_PBEsol's_change_eV": {"initial_state": 2.33, "final_state": 0.41}}, {"atom": "Al174", "which": "4.0 Å from the defect's centre", "place": "4.9 Å into the amorphous Al₂O₃ from interface 1", "bonds_angstrom": {"O217": 1.74, "O270": 1.752, "O196": 1.781, "O98": 1.802}, "iao_charge": 1.41, "Al 2p shift, eV": {"HSE06": 1.28, "r²SCAN": 1.25, "PBEsol": 1.23}, "parts_of_PBEsol's_shift_eV": {"initial_state": 1.13, "final_state": 0.1}, "change_eV": {"HSE06": 1.47, "r²SCAN": 1.43, "PBEsol": 1.41}, "parts_of_PBEsol's_change_eV": {"initial_state": 1.37, "final_state": 0.04}}, {"atom": "O196", "which": "2.6 Å from the defect's centre", "place": "4.9 Å into the amorphous Al₂O₃ from interface 1", "bonds_angstrom": {"Al156": 1.748, "Al174": 1.781, "Al154": 1.862}, "bond_angles_degrees": [96, 113, 142], "iao_charge": -0.9, "O 1s shift, eV": {"HSE06": 1.61, "r²SCAN": 1.59, "PBEsol": 1.51}, "parts_of_PBEsol's_shift_eV": {"initial_state": 1.44, "final_state": 0.07}, "change_eV": {"HSE06": 2.34, "r²SCAN": 2.3, "PBEsol": 2.21}, "parts_of_PBEsol's_change_eV": {"initial_state": 2.19, "final_state": 0.02}}], "near_atoms_angstrom": {"H271": [0.0, 0.0, 0.0], "O205": [0.37, 0.15, -0.88], "O71": [-1.31, 0.15, 1.57], "Al183": [1.45, -1.15, -1.49], "Al154": [0.11, 1.88, -1.48], "O199": [-1.1, -2.28, -0.32], "O196": [0.63, 2.54, 0.18], "Al145": [-2.26, -1.23, 0.63], "O220": [2.21, -1.88, -0.09], "O215": [-1.43, 1.45, -2.31], "O228": [3.04, 0.7, -0.09], "Al156": [2.26, 2.06, 0.61], "Al161": [-1.44, 1.79, 2.28], "O137": [-3.08, -0.62, -0.86], "Al159": [-0.78, -1.09, 2.99], "Al178": [-1.1, -2.39, -2.11], "O122": [0.61, -2.28, -2.5], "Al174": [-0.45, 3.95, 0.18]}, "PBEsol's initial-state changes of the near atoms' lines, with no hole, eV": {"O205 1s": 2.33, "O71 1s": 1.35, "Al183 2p": 0.8, "Al154 2p": 0.8, "O199 1s": 0.44, "O196 1s": 2.19, "Al145 2p": 0.5, "O220 1s": 0.82, "O215 1s": 0.42, "O228 1s": 0.34, "Al156 2p": 0.55, "O137 1s": 0.51, "Al159 2p": 0.7, "Al178 2p": 0.55, "O122 1s": 0.52}}], "agreement_of_the_functionals_on_the_changes": {"margin": 0.1, "all methods": {"on_each_atom's_sign": {"agree": 3, "disagree": 0}, "on_each_pair's_order": {"agree": 3, "disagree": 0}}, "r²SCAN against HSE06": {"on_each_atom's_sign": {"agree": 3, "disagree": 0}, "on_each_pair's_order": {"agree": 3, "disagree": 0}, "mean_difference": -0.0367, "mean_absolute_difference_as_percent_of_the_mean_size": 1.6, "mean_absolute_difference_in_changes_between_atoms_as_percent_of_their_mean_size": 0.7}, "PBEsol against HSE06": {"on_each_atom's_sign": {"agree": 3, "disagree": 0}, "on_each_pair's_order": {"agree": 3, "disagree": 0}, "mean_difference": -0.127, "mean_absolute_difference_as_percent_of_the_mean_size": 5.6, "mean_absolute_difference_in_changes_between_atoms_as_percent_of_their_mean_size": 8.9}}, "median minutes for one hole on 32 CPUs, with each functional starting from the last one's orbitals": {"PBEsol": 5.4, "r²SCAN": 5.5, "HSE06": 56.4}, "run_times": ["single points of the ground state in VASP, in PBEsol, then r²SCAN, then HSE06, 2 runs (270 atoms): 5,388 to 6,173 s each on 32 vCPUs (AMD EPYC, Intel Xeon).", "single points with a core hole in VASP, in PBEsol, then r²SCAN, then HSE06, 15 runs (270 atoms): 2,311 to 4,992 s each on 32 vCPUs (AMD EPYC, Intel Xeon)."]}